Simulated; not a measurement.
{"formula": "Y2MgRu3", "space_group": "P6_3/mmc", "property": "magnetic moments under pressure", "method": {"name": "r²SCAN, from cells of slightly less and more volume with the shape and atoms relaxed, at 0 K", "program": "dft", "known_error": "In our tests of r²SCAN on three strongly magnetic metals, the net moment's fall with pressure was within 12% of the measured one in two of them, but three times too small in YFe₂, and in 29 crystals whose d ln m/d ln V was 1 or more, another meta-GGA found no magnetic order in half, and typically differed by a factor of two in the rest."}, "notes": ["The remaining notes are on the crystal's structure and ground state.", "r²SCAN can give a metal moments that are too large, or that the real one lacks, and can choose the wrong order."], "caution": "The crystal's structure or ground state is in some doubt; see the notes after the results.", "structure": {"cell": {"a": 5.409, "c": 8.843}, "sites": [["Y", "4f", "1/3", "2/3", 0.071], ["Mg", "2a", 0, 0, 0], ["Ru", "6h", 0.8286, 0.6572, 0.25]], "relaxed_in": "r²SCAN", "starting_structure": "a calculated one from the Open Quantum Materials Database"}, "values": {"log_moment_slope_with_log_volume": 1.9, "hydrostatic_bulk_modulus_GPa": 122}, "ground_state": {"method": "r²SCAN", "program": "dft", "energy_above_hull_meV_per_atom": 54, "magnetic_order": "ferromagnetic", "kind_of_order_is_decided_in_this_method": false}, "notes_on_the_results": {"notes": ["With 2% less and more volume (steps of 0.02 in ln V), and the shape and atoms relaxed, in the same magnetic order, the pressure changes by +2.54 and −2.33 GPa, which is a bulk modulus of 122 GPa. Each 1% of volume changes a by 0.28% and c by 0.43%.", "The integral of the spin density's size, which is 0.54 μB per atom, changes by −3.78% when squeezed and by +3.84% when stretched, so d ln m/d ln V is 1.90. The net moment changes by −0.036 and +0.038 μB per formula unit.", "The remaining notes are on the crystal's structure and ground state.", "The magnetic order is undecided, since the lowest states are too close to rank with confidence.", "The ground state leaves out spin–orbit coupling, which is strong on Ru, and can change or remove the moments, and with them the order and any gap."]}, "run_times": {"this_property": ["r²SCAN relaxation in a fixed cell, 5 runs (12 atoms, 486 k-points, spin-polarised): from 20 s (2 steps) to 41 s (3 steps) on 16 vCPUs (Intel Xeon), summing to 2.5 min."]}}